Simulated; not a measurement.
{"formula": "Mo2TeS3", "space_group": "P3m1", "property": "band gap", "method": {"name": "HSE06, without phonons or spin–orbit coupling, but for the values that name the coupling", "program": "dft"}, "notes": ["The change that spin–orbit coupling makes to the gap is from HSE06 made self-consistent with it."], "caution": "The crystal's structure or ground state is in some doubt; see the notes after the results.", "structure": {"cell": {"a": 3.259, "c": 12.854}, "sites": [["Mo", "1a", 0, 0, 0], ["Mo", "1b", "1/3", "2/3", 0.4737], ["Te", "1a", 0, 0, 0.624], ["S", "1a", 0, 0, 0.3572], ["S", "1b", "1/3", "2/3", 0.1192], ["S", "1b", "1/3", "2/3", 0.8811]], "relaxed_in": "r²SCAN+rVV10", "starting_structure": "a calculated one from the Materials Project"}, "values": {"band_gap_eV": 0.57, "gap_type": "indirect", "valence_top_at": "Γ", "conduction_bottom_at": "K", "least_direct_gap_eV": 1.14, "least_direct_gap_at": "K", "band_gap_with_spin_orbit_eV": 0.56, "least_direct_gap_with_spin_orbit_eV": 1.0}, "ground_state": {"method": "r²SCAN+rVV10", "program": "dft", "energy_above_hull_meV_per_atom": 55, "band_gap_eV": 0.27, "band_gap_with_spin_orbit_eV": 0.26, "magnetic_order": "none"}, "notes_on_the_results": {"notes": ["The remaining notes are on the crystal's structure and ground state.", "Learned potentials relaxed some other structures of this formula and put them higher, and DFT didn't calculate them, so one may still be lower."], "on_the_method": {"known_error": "In our tests on 27 semiconductors to which it gave under 1 eV, HSE06 missed the measured gap by 0.2 eV on average."}}, "run_times": {"this_property": ["HSE06 single point with band energies (6 atoms, 192 k-points, bands at 4 k-points): 27 s on 16 vCPUs (AMD EPYC).", "HSE06 single point (6 atoms, 192 k-points): 32 s on 16 vCPUs (AMD EPYC).", "HSE06 single point (6 atoms, 36 k-points): 9 s on 16 vCPUs (AMD EPYC).", "HSE06+SOC single point (6 atoms, 36 k-points): 21 s on 16 vCPUs (AMD EPYC).", "Together these used 24 vCPU-minutes."]}}